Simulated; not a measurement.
{"formula": "Ca4PS2Cl", "space_group": "I4/mmm", "property": "effective masses", "method": {"name": "r²SCAN without spin–orbit coupling or phonons, as the bare bands' conductivity masses, averaged over each edge's carriers at 300 K", "program": "The DFT code and BoltzTraP2 26.3.1", "known_error": "In our tests against HSE06 with spin–orbit coupling, r²SCAN's mean masses were 8% off for the electrons of 12 semiconductors and 13% off for the holes of nine, which were mostly too light."}, "notes": ["A carrier's mass is the harmonic mean over directions.", "The distance to the next band is the least at one k-point, among the states within 0.1 eV of the edge.", "Coordinates of k are in the reciprocal axes of the conventional cell.", "The remaining notes are on the crystal's structure and ground state.", "The gap in r²SCAN is typically 20 to 30% too narrow, by our tests."], "values": {"electron_mass_mₑ": 0.44, "electron_masses_by_direction_mₑ": {"in the ab plane": 0.38, "along c": 0.61}, "electron_density_of_states_mass_mₑ": 0.72, "effective_density_of_conduction_states_at_300_K_per_cm3": 1.5e+19, "conduction_bottom_at": "Γ", "distance_to_the_next_conduction_band_eV": 0.0, "hole_mass_mₑ": 0.78, "hole_masses_by_direction_mₑ": {"in the ab plane": 0.66, "along c": 1.2}, "hole_density_of_states_mass_mₑ": 1.2, "effective_density_of_valence_states_at_300_K_per_cm3": 3.5e+19, "valence_top_at": "zone-boundary point k = (0, 0, 1)", "distance_to_the_next_valence_band_eV": 0.0}, "structure": {"cell": {"a": 5.725, "c": 11.644}, "sites": [["Ca", "4c", 0, 0.5, 0], ["Ca", "4e", 0, 0, 0.2363], ["P", "2a", 0, 0, 0], ["S", "4d", 0, 0.5, 0.25], ["Cl", "2b", 0, 0, 0.5]], "relaxed_in": "r²SCAN", "starting_structure": "a calculated one from the Alexandria database"}, "ground_state": {"method": "r²SCAN", "program": "dft", "energy_above_hull_meV_per_atom": 10, "magnetic_order": "none"}, "notes_on_the_results": {"notes": ["Two bands meet at the valence top, to within 5 meV."]}, "run_times": {"this_property": ["r²SCAN single point with band energies, 2 runs (8 atoms, 75 k-points): 8 s (bands at 30 k-points) and 19 s (bands at 103 k-points) on 4 vCPUs (Intel Xeon).", "r²SCAN single point with band energies, 4 runs (8 atoms, 75 k-points): from 5 s (bands at 158 k-points) to 13 s (bands at 320 k-points) on 16 vCPUs (Intel Xeon), summing to 34 s.", "BoltzTraP2, band interpolation and Boltzmann transport (8 atoms, 6 bands, 440 irreducible k-points): 11 s on 4 vCPUs (Intel Xeon).", "Together these used 12 vCPU-minutes."]}}